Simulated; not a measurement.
{"title": "First ligand exchange, on hydroxylated α-Al₂O₃(0001), with 5.1 terminal OH and 5.1 bridging OH per nm²: SiH(NMe₂)₃ binds at O–H and loses NMe₂ as HNMe₂", "sort": "first ligand exchange", "process": "Steps of this sort occur in a precursor's half-cycle of atomic layer deposition. These molecules and this surface are one of many combinations that were calculated for comparison, and need not be a working process.", "equation": "O–H* + SiH(NMe₂)₃ → O–SiH(NMe₂)₂* + HNMe₂", "notation": "A star marks what is bound to the surface. NMe₂ is dimethylamido.", "surface": "hydroxylated α-Al₂O₃(0001), with 5.1 terminal OH and 5.1 bridging OH per nm²", "molecules": ["SiH(NMe₂)₃, tris(dimethylamino)silane (3DMAS)", "HNMe₂, dimethylamine"], "series": [{"series": "on several surfaces: SiH(NMe₂)₃ binds at X–H and loses NMe₂ as HNMe₂", "what_changes": "the surface", "here": "hydroxylated α-Al₂O₃(0001), with 5.1 terminal OH and 5.1 bridging OH per nm²"}, {"series": "on hydroxylated α-Al₂O₃(0001), with 5.1 terminal OH and 5.1 bridging OH per nm²: a precursor of Si binds at O–H and loses NMe₂ as HNMe₂", "what_changes": "the rest of the precursor", "here": "SiH(NMe₂)₃"}], "method": {"slab": "The slab was cut from the bulk crystal, with 4 Al–O₃–Al layers, of which the lowest is held. Water was split on it, at places that were sought with the learned potential PET-MAD and ranked in r²SCAN+rVV10. Its back has the same ending, which is held too. The cell has r²SCAN+rVV10's own lattice constants. For this record DFT relaxed all but the 56 held atoms of the slab's 182 (Al₅₆H₂₈O₉₈), in a periodic cell of 12.58 by 12.58 Å at 120° (1.37 nm²) that is 30 Å high.", "dft": "Plane-wave PAW DFT in our DFT code, with a cutoff of 540 eV (around which the plane waves fade out), the Γ point alone, Gaussian smearing of 0.01 eV and a dipole correction. Each gas is one molecule in a box, at the same cutoff. Structures were converged on r²SCAN+rVV10's own forces, to 0.03 eV/Å unless a doubt says otherwise, by our optimiser, in which a learned potential only chooses the next point. Each energy is then a single point with a search for lower electronic states, magnetic ones included. The values in HSE06-D3(BJ), rev-vdW-DF2, RPBE and ωB97M-V are such single points on r²SCAN+rVV10's structures, and not those methods' own minima or saddles. RPBE has no dispersion term, so can put a state that dispersion binds, as it does a large adsorbed molecule, far too high.", "search": "Paths were searched with the potential PET-MAD (PET-MAD-S 1.6, learned from r²SCAN without spin), with D3(BJ) added. From 16 choices of reacting atoms it relaxed 224 poses with the bonds half made, tried to climb from 32 of them to saddles, and drove the bonds from 20 other starts, and found 34 paths, repeats included. The choices were of these sorts: at an OH bonded to one Al, with that group's own hydrogen; at an OH bonded to three Al, with that group's own hydrogen; at an OH bonded to three Al, with the proton of a neighbour, an OH bonded to one Al; at an OH bonded to one Al, with the proton of a neighbour, an OH bonded to three Al; at an O atom bonded to three Al, with the proton of a neighbour, an OH bonded to three Al. A second learned potential made 191 further searches for saddles and relaxed 200 poses of the adsorbed gas. The path that is given began as the second potential's proposal. 9 of the lowest paths were then tried in DFT. The record gives one that runs downhill from the gas if there is one, and otherwise the lowest, preferring those without side reactions. Each saddle has a negative curvature in DFT, and was followed down on both sides. A lower path, or another reaction altogether, may exist. Any barrier between the gas and the path's start wasn't searched for in DFT.", "zero_point_terms": "They are harmonic, from the vibrations of 16 atoms at and around the reacting bonds, with all the others held. Each is for r²SCAN+rVV10's own states, and needn't suit a method whose value is between others. None is given for a value whose free molecule isn't wholly among those atoms.", "warnings": "The optimiser's points go through the program's interface for dynamics, which can warn of a trajectory's energy whenever the search jumps to an unrelated structure. A real change of electronic state at a given structure shows against its single point, and is then listed as a doubt."}, "known_errors": ["This sort of step missed our check against measurements. Against 4 measured apparent activation energies, of silanes with silica's OH and of water with Al–CH₃, with zero-point terms added, r²SCAN+rVV10 was off by 0.27 eV on average (31% of their mean size), and too low in 2. On the same structures the error was 0.26 eV (30%) in HSE06-D3(BJ), 0.28 eV (33%) in rev-vdW-DF2, 0.48 eV (56%) in RPBE. Of 5 differences over 0.3 eV between those cases, r²SCAN+rVV10 had the right sign in 3, and was off by 0.45 eV (55%) on average. One reference was measured in supercritical CO₂, and one is our slope through two measured rates. No barrier of a metal precursor, or on a nitride, was checked. As a rough test of energies, one molecule's ligand exchanges in r²SCAN+rVV10 released this share of a whole cycle's measured heat, which includes the film's condensation: 72% for Al₂O₃.", "In 97 random steps of this kind, searched with one potential, a second search with twice the tries found a path more than 0.1 eV lower, or one with no barrier, in 16, where barriers averaged 0.9 eV. Three slower ones hadn't ended, and neither search can find a mechanism that wasn't among its routes.", "On our structures, mostly of non-metals, VASP's single points repeated 133 of r²SCAN+rVV10's barriers to 0.008 eV on average (1% of their mean size), and 159 reaction energies to 0.012 eV (1%). A finer k-mesh moved such values by under 0.01 eV on average (under 1%), and by 0.17 eV at most.", "Energies are electronic ones, extrapolated to no smearing, with no zero-point, thermal or entropy terms and no spin–orbit coupling. They hold for this slab and coverage, and the slab's size wasn't varied for this case."], "doubts": ["Some of these results are doubtful; see the notes after them."], "reacting_bonds": {"site_and_mechanism": "at an OH bonded to one Al, with that group's own hydrogen", "bonds_to_form": ["H177–N186", "Si183–O170"], "bonds_to_break": ["O170–H177"], "bonds_free_to_break_or_stay": ["Si183–N186"]}, "outcome": "Two saddles were found on the path.", "values": [{"quantity": "barrier", "definition": "The energy of saddle 1 less that of the adsorbed complex. It's the path's largest rise from a minimum to a later saddle. The path itself starts 0.28 eV above the latter, and no barrier between those two was calculated.", "eV": {"r²SCAN+rVV10": 1.02, "HSE06-D3(BJ)": 1.03, "rev-vdW-DF2": 0.97, "RPBE": 1.12, "ωB97M-V": 1.09}, "agreement": "The slab's 4 methods with dispersion span 0.12 eV, or 12% of r²SCAN+rVV10's value.", "zero_point_term_to_add_eV": {"r²SCAN+rVV10": -0.09}}, {"quantity": "saddle's energy from the gas", "definition": "The energy of saddle 1 less that of the reactants apart. It's negative where the saddle lies below the gas's level.", "eV": {"r²SCAN+rVV10": -0.07, "HSE06-D3(BJ)": -0.06, "rev-vdW-DF2": 0.08, "RPBE": 1.67, "ωB97M-V": 0.02}, "agreement": "The slab's 4 methods with dispersion disagree on the sign, and span 0.15 eV. RPBE, without dispersion, has the opposite sign to r²SCAN+rVV10."}, {"quantity": "reverse barrier", "definition": "The energy of saddle 1 less that of the path's end. It's the largest such rise on the way back from the path's end.", "eV": {"r²SCAN+rVV10": 1.52, "HSE06-D3(BJ)": 1.57, "rev-vdW-DF2": 1.45, "RPBE": 1.85, "ωB97M-V": 1.61}, "agreement": "The slab's 4 methods with dispersion span 0.16 eV, or 11% of r²SCAN+rVV10's value.", "zero_point_term_to_add_eV": {"r²SCAN+rVV10": -0.11}}, {"quantity": "largest rise", "definition": "Each method's own largest rise from one state to a later one, between the reactants and the products, among the states that it calculated. In r²SCAN+rVV10 it's from the adsorbed complex to saddle 1.", "eV": {"r²SCAN+rVV10": 1.02, "HSE06-D3(BJ)": 1.03, "rev-vdW-DF2": 0.97, "RPBE": 1.67, "ωB97M-V": 1.09}, "agreement": "The slab's 4 methods with dispersion span 0.12 eV, or 12% of r²SCAN+rVV10's value.", "zero_point_term_to_add_eV": {"r²SCAN+rVV10": -0.09}}, {"quantity": "adsorption energy", "definition": "The energy of the adsorbed complex less that of the reactants apart. It's negative where the gas binds, before it reacts. Only places near the reacting sites were searched.", "eV": {"r²SCAN+rVV10": -1.1, "HSE06-D3(BJ)": -1.09, "rev-vdW-DF2": -0.89, "RPBE": 0.55, "ωB97M-V": -1.07}, "agreement": "The slab's 4 methods with dispersion agree on the sign, and span 0.21 eV, or 19% of r²SCAN+rVV10's value. RPBE, without dispersion, has the opposite sign to r²SCAN+rVV10."}, {"quantity": "reaction energy", "definition": "The energy of the products apart less that of the reactants apart. It's negative where the step releases energy. The surface after was relaxed from this path's end, and may not be in its lowest form.", "eV": {"r²SCAN+rVV10": -1.17, "HSE06-D3(BJ)": -1.23, "rev-vdW-DF2": -1.04, "RPBE": -0.55, "ωB97M-V": -1.15}, "agreement": "The slab's 4 methods with dispersion agree on the sign, and span 0.19 eV, or 16% of r²SCAN+rVV10's value. RPBE, without dispersion, has the same sign as r²SCAN+rVV10."}, {"quantity": "reaction energy to the lowest product found", "definition": "The same equation's energy, to the lowest product of a separate search over sites and conformers, which a learned potential proposed and DFT relaxed. No path to that product was calculated. This case's series take this value. Its route or site, before it relaxed: at an OH bonded to one Al, with that group's own hydrogen. In it O170 is bonded to Si183 and Al155; Si183 is bonded to H184, O170, N195 and N204. It's the lower of the two in r²SCAN+rVV10, but in RPBE the product of the plain reaction energy lies lower.", "eV": {"r²SCAN+rVV10": -1.28, "HSE06-D3(BJ)": -1.34, "rev-vdW-DF2": -1.13, "RPBE": -0.27, "ωB97M-V": -1.26}, "agreement": "The slab's 4 methods with dispersion agree on the sign, and span 0.21 eV, or 16% of r²SCAN+rVV10's value. RPBE, without dispersion, has the same sign as r²SCAN+rVV10."}, {"quantity": "reaction energy before anything leaves", "definition": "The energy of the path's end less that of the reactants apart.", "eV": {"r²SCAN+rVV10": -1.6, "HSE06-D3(BJ)": -1.62, "rev-vdW-DF2": -1.37, "RPBE": -0.18, "ωB97M-V": -1.59}, "agreement": "The slab's 4 methods with dispersion agree on the sign, and span 0.25 eV, or 16% of r²SCAN+rVV10's value. RPBE, without dispersion, has the same sign as r²SCAN+rVV10."}, {"quantity": "desorption energy of what leaves", "definition": "The energy of the products apart less that of the path's end. It includes the surface's relaxation afterwards, and no barrier to it was searched for.", "eV": {"r²SCAN+rVV10": 0.43, "HSE06-D3(BJ)": 0.39, "rev-vdW-DF2": 0.33, "RPBE": -0.37, "ωB97M-V": 0.44}, "agreement": "The slab's 4 methods with dispersion agree on the sign, and span 0.11 eV, or 26% of r²SCAN+rVV10's value. RPBE, without dispersion, has the opposite sign to r²SCAN+rVV10.", "zero_point_term_to_add_eV": {"r²SCAN+rVV10": -0.03}}], "rate_constants": {"about": "log₁₀ of rates in s⁻¹ over one saddle at one site, by harmonic transition-state theory. Each takes its method's energies, and r²SCAN+rVV10's quantum vibrations of the atoms that the zero-point terms cover, with those under 50 cm⁻¹ raised to that. The spread is that of the methods with dispersion. It isn't the whole error, since tunnelling, other paths, anharmonic motion and the other atoms' entropy are left out. None is given where a barrier is too low for the theory, or from a molecule that the method binds by under 3kT. They haven't been checked against measurements, and aren't rates of growth or etching.", "tables": [{"of": "From the adsorbed complex over saddle 1. The molecule can desorb instead, so this doesn't rank gases by how readily they react.", "rates": [{"celsius": 100, "log10_per_second": {"r²SCAN+rVV10": -0.2, "HSE06-D3(BJ)": -0.3, "rev-vdW-DF2": 0.5, "RPBE": null, "ωB97M-V": -1.1}, "spread_in_decades": 1.6}, {"celsius": 200, "log10_per_second": {"r²SCAN+rVV10": 2.5, "HSE06-D3(BJ)": 2.4, "rev-vdW-DF2": 3.0, "RPBE": null, "ωB97M-V": 1.8}, "spread_in_decades": 1.2}, {"celsius": 300, "log10_per_second": {"r²SCAN+rVV10": 4.2, "HSE06-D3(BJ)": 4.1, "rev-vdW-DF2": 4.7, "RPBE": null, "ωB97M-V": 3.7}, "spread_in_decades": 1.0}, {"celsius": 400, "log10_per_second": {"r²SCAN+rVV10": 5.5, "HSE06-D3(BJ)": 5.4, "rev-vdW-DF2": 5.8, "RPBE": null, "ωB97M-V": 5.0}, "spread_in_decades": 0.8}]}, {"of": "Backwards from the path's end over saddle 1. The molecule can desorb instead, so this doesn't rank gases by how readily they react.", "rates": [{"celsius": 100, "log10_per_second": {"r²SCAN+rVV10": -7.3, "HSE06-D3(BJ)": -7.9, "rev-vdW-DF2": -6.4, "RPBE": null, "ωB97M-V": -8.4}, "spread_in_decades": 2.0}, {"celsius": 200, "log10_per_second": {"r²SCAN+rVV10": -3.3, "HSE06-D3(BJ)": -3.7, "rev-vdW-DF2": -2.5, "RPBE": null, "ωB97M-V": -4.2}, "spread_in_decades": 1.7}, {"celsius": 300, "log10_per_second": {"r²SCAN+rVV10": -0.7, "HSE06-D3(BJ)": -1.0, "rev-vdW-DF2": 0.0, "RPBE": null, "ωB97M-V": -1.4}, "spread_in_decades": 1.4}, {"celsius": 400, "log10_per_second": {"r²SCAN+rVV10": 1.2, "HSE06-D3(BJ)": 0.9, "rev-vdW-DF2": 1.7, "RPBE": null, "ωB97M-V": 0.6}, "spread_in_decades": 1.1}]}]}, "states": {"about": "All of these are r²SCAN+rVV10's, unless a key names another method. An atom's number is its place in the cell, and a bonded neighbour is any atom within about 1.3 times the sum of the covalent radii, which at a saddle can be a mere contact. Energies count from the surface before the step, with any arriving gas far away. An imaginary wavenumber is from DFT's curvature along a direction that the optimiser's model gave, so its size is a lower limit. Stiff vibrations are the harmonic ones above 1300 cm⁻¹, of the atoms around the reacting bonds alone. A slab's gap and edges are those of the whole thin slab at its k-points, surface states and underside included, so they aren't the material's own. Where a molecule has no bound empty level, its LUMO is a state of its box. The dipole is the whole cell's, and is positive where its positive end is on top.", "in_order": [{"state": "the surface before the step", "is": "a minimum", "lengths_Å": {"O170–H177": 0.96}, "stiff_vibrations_per_cm": [3911], "bonded_neighbours_Å": {"O170": "H177 0.96, Al155 1.70", "H177": "O170 0.96"}, "bader_charges_e": {"O170": -1.44, "H177": 0.59}, "gap_eV": {"r²SCAN+rVV10": 5.73, "HSE06-D3(BJ)": 6.75}, "band_edges_from_the_vacuum_eV": {"r²SCAN+rVV10": {"highest_filled": -7.48, "lowest_empty": -1.75}, "HSE06-D3(BJ)": {"highest_filled": -8.34, "lowest_empty": -1.59}}, "dipole_e_Å": -0.01}, {"state": "the arriving gas", "is": "a molecule of SiC₆H₁₉N₃", "lengths_Å": {"Si183–N186": 1.71}, "bonded_neighbours_Å": {"Si183": "H184 1.49, N186 1.71, N204 1.72, N195 1.72", "N186": "C187 1.45, C185 1.45, Si183 1.71"}, "bader_charges_e": {"Si183": 3.12, "N186": -1.54}, "homo_lumo_gap_eV": {"r²SCAN+rVV10": 4.7, "HSE06-D3(BJ)": 5.07}}, {"state": "the adsorbed complex", "is": "a minimum off the path, the lowest that was found with the gas whole, which may lie at another site", "energy_eV": -1.1, "lengths_Å": {"Si183–N186": 1.72, "N186–H177": 1.93, "N204–H180": 1.95}, "bonded_neighbours_Å": {"H177": "O170 0.97", "H180": "O169 0.97", "Si183": "H184 1.49, N195 1.71, N204 1.72, N186 1.72", "N186": "C187 1.45, C185 1.46, Si183 1.72", "N204": "C203 1.45, C205 1.46, Si183 1.72"}, "bader_charges_e": {"H177": 0.6, "H180": 0.6, "Si183": 3.12, "N186": -1.55, "N204": -1.55, "sum over the atoms from the gas": 0.1}, "gap_eV": {"r²SCAN+rVV10": 4.52, "HSE06-D3(BJ)": 5.32}, "dipole_e_Å": 0.6}, {"state": "the path's start", "is": "a minimum", "energy_eV": -0.82, "lengths_Å": {"H177–N186": 2.11, "Si183–O170": 3.27, "O170–H177": 0.96, "Si183–N186": 1.73}}, {"state": "saddle 1", "is": "a saddle", "energy_eV": -0.07, "lengths_Å": {"H177–N186": 1.29, "Si183–O170": 2.1, "O170–H177": 1.2, "Si183–N186": 1.85}, "angles_deg": {"O170–H177–N186": 137, "Si183–N186–H177": 80, "H177–O170–Si183": 71, "N186–Si183–O170": 72}, "imaginary_wavenumber_per_cm": 999, "bonded_neighbours_Å": {"O170": "H177 1.20, Al155 1.69, Si183 2.10", "H177": "O170 1.20, N186 1.29", "Si183": "H184 1.50, N195 1.72, N204 1.76, N186 1.85, O170 2.10", "N186": "H177 1.29, C187 1.46, C185 1.47, Si183 1.85"}, "bader_charges_e": {"O170": -1.55, "H177": 0.57, "Si183": 3.1, "N186": -1.42}, "gap_eV": {"r²SCAN+rVV10": 3.59, "HSE06-D3(BJ)": 4.41}, "dipole_e_Å": 0.36}, {"state": "intermediate 1", "is": "a minimum", "energy_eV": -0.85, "lengths_Å": {"H177–N186": 1.02, "Si183–O170": 1.71, "O170–H177": 2.2, "Si183–N186": 2.03}}, {"state": "saddle 2", "is": "a saddle", "energy_eV": -0.8, "lengths_Å": {"H177–N186": 1.02, "Si183–O170": 1.69, "O170–H177": 2.22, "Si183–N186": 2.24}, "angles_deg": {"O170–H177–N186": 93, "Si183–N186–H177": 96, "H177–O170–Si183": 80, "N186–Si183–O170": 77}, "imaginary_wavenumber_per_cm": 74, "bonded_neighbours_Å": {"O170": "Al155 1.68, Si183 1.69", "H177": "N186 1.02", "Si183": "H184 1.53, O170 1.69, N195 1.74, N204 1.77, N186 2.24", "N186": "H177 1.02, C185 1.47, C187 1.47, Si183 2.24"}, "bader_charges_e": {"O170": -1.68, "H177": 0.4, "Si183": 3.12, "N186": -1.13}, "gap_eV": {"r²SCAN+rVV10": 3.13, "HSE06-D3(BJ)": 3.95}, "dipole_e_Å": 0.19}, {"state": "the path's end", "is": "a minimum", "energy_eV": -1.6, "lengths_Å": {"H177–N186": 1.01, "Si183–O170": 1.62, "O170–H177": 3.15, "Si183–N186": 3.71}, "bonded_neighbours_Å": {"O170": "Si183 1.62, Al155 1.70", "H177": "N186 1.01", "Si183": "H184 1.49, O170 1.62, N204 1.70, N195 1.73", "N186": "H177 1.01, C185 1.45, C187 1.45"}, "bader_charges_e": {"O170": -1.69, "H177": 0.37, "Si183": 3.17, "N186": -1.03}, "gap_eV": {"r²SCAN+rVV10": 3.47, "HSE06-D3(BJ)": 4.34}, "dipole_e_Å": 0.09}, {"state": "the surface after the step", "is": "a minimum", "lengths_Å": {"Si183–O170": 1.62}, "stiff_vibrations_per_cm": [2184], "bonded_neighbours_Å": {"O170": "Si183 1.62, Al155 1.70", "Si183": "H184 1.49, O170 1.62, N204 1.71, N195 1.73"}, "bader_charges_e": {"O170": -1.69, "Si183": 3.16}, "gap_eV": {"r²SCAN+rVV10": 3.71, "HSE06-D3(BJ)": 4.57}, "band_edges_from_the_vacuum_eV": {"r²SCAN+rVV10": {"highest_filled": -5.26, "lowest_empty": -1.54}, "HSE06-D3(BJ)": {"highest_filled": -5.95, "lowest_empty": -1.37}}, "dipole_e_Å": 0.14}, {"state": "the leaving gas", "is": "a molecule of C₂H₇N", "lengths_Å": {"H177–N186": 1.01}, "bonded_neighbours_Å": {"H177": "N186 1.01", "N186": "H177 1.01, C185 1.45, C187 1.45"}, "bader_charges_e": {"H177": 0.34, "N186": -1.03}, "homo_lumo_gap_eV": {"r²SCAN+rVV10": 5.15, "HSE06-D3(BJ)": 5.61}}]}, "structures": {"about": "Positions in Å of the reacting groups and the atoms that hold them, with the vacuum along +z. The slab is periodic in its plane, so two bonded atoms may be printed a cell apart. The minima and saddles are r²SCAN+rVV10's.", "the path's start": "Al155 9.11 4.14 16.12; O170 8.80 3.88 17.76; H177 9.28 4.12 18.56; Si183 9.36 6.54 19.57; H184 9.71 6.64 18.12; C185 11.52 4.77 19.43; N186 10.28 5.18 20.09; C187 10.23 4.73 21.47; H188 12.41 5.16 19.95; H189 11.55 5.13 18.41; H190 11.60 3.68 19.40; H191 9.33 5.10 21.95; H192 11.10 5.09 22.04; H193 10.23 3.64 21.52; C194 7.17 4.90 20.17; N195 7.74 6.23 20.03; C196 6.70 7.24 20.04; H197 7.95 4.14 20.29; H198 6.59 4.61 19.28; H199 6.52 4.86 21.05; H200 5.97 7.07 19.24; H201 7.11 8.24 19.91; H202 6.15 7.21 20.99; C203 9.29 8.56 21.49; N204 9.67 8.14 20.15; C205 10.76 8.96 19.62; H206 8.52 7.90 21.89; H207 8.89 9.58 21.47; H208 10.15 8.54 22.17; H209 11.66 8.89 20.25; H210 11.05 8.63 18.62; H211 10.46 10.01 19.57", "saddle 1": "Al155 9.15 4.18 16.13; O170 9.13 4.24 17.83; H177 9.85 3.97 18.74; Si183 9.25 5.91 19.10; H184 9.84 6.53 17.87; C185 11.77 4.85 19.59; N186 10.35 4.57 19.77; C187 10.07 4.08 21.12; H188 12.10 5.69 20.23; H189 11.97 5.11 18.55; H190 12.36 3.96 19.82; H191 9.00 3.94 21.25; H192 10.42 4.79 21.88; H193 10.58 3.13 21.28; C194 6.90 4.39 19.38; N195 7.60 5.65 19.53; C196 6.69 6.72 19.92; H197 7.56 3.53 19.48; H198 6.41 4.28 18.40; H199 6.13 4.31 20.16; H200 5.88 6.83 19.20; H201 7.21 7.67 19.98; H202 6.24 6.51 20.90; C203 9.28 7.42 21.49; N204 9.60 7.34 20.08; C205 10.62 8.32 19.73; H206 8.57 6.64 21.77; H207 8.82 8.39 21.74; H208 10.17 7.32 22.12; H209 11.55 8.17 20.30; H210 10.88 8.25 18.68; H211 10.26 9.33 19.94", "saddle 2": "Al155 9.17 4.18 16.12; O170 9.33 4.20 17.79; H177 11.28 3.72 18.72; Si183 9.31 5.29 19.08; H184 9.37 6.48 18.12; C185 12.06 4.26 20.49; N186 10.92 3.85 19.66; C187 10.42 2.53 20.08; H188 11.80 4.17 21.54; H189 12.29 5.31 20.29; H190 12.93 3.65 20.28; H191 9.72 2.16 19.33; H192 9.90 2.63 21.03; H193 11.23 1.81 20.18; C194 7.06 3.62 19.38; N195 7.80 4.79 19.78; C196 7.00 5.64 20.64; H197 7.69 2.92 18.83; H198 6.19 3.85 18.73; H199 6.66 3.09 20.25; H200 6.03 5.87 20.18; H201 7.51 6.59 20.82; H202 6.80 5.17 21.61; C203 9.87 5.98 21.77; N204 9.91 6.34 20.37; C205 10.40 7.68 20.19; H206 9.52 4.95 21.89; H207 9.18 6.63 22.33; H208 10.85 6.07 22.25; H209 11.40 7.81 20.63; H210 10.50 7.93 19.13; H211 9.75 8.43 20.67", "the path's end": "Al155 9.11 4.18 16.11; O170 8.93 4.22 17.80; H177 9.23 1.34 19.03; Si183 8.53 5.22 19.02; H184 8.53 6.60 18.44; C185 11.05 2.15 19.28; N186 9.73 1.79 19.79; C187 9.82 0.84 20.88; H188 11.62 2.67 20.05; H189 10.94 2.83 18.43; H190 11.65 1.27 18.97; H191 8.82 0.53 21.19; H192 10.30 1.32 21.74; H193 10.41 -0.06 20.64; C194 6.41 3.49 19.53; N195 6.93 4.85 19.55; C196 6.39 5.65 20.64; H197 6.90 2.90 18.76; H198 5.33 3.49 19.33; H199 6.57 2.97 20.49; H200 5.30 5.73 20.54; H201 6.80 6.66 20.61; H202 6.61 5.22 21.63; C203 9.51 4.52 21.53; N204 9.60 5.33 20.34; C205 10.84 6.08 20.25; H206 8.60 3.91 21.52; H207 9.50 5.15 22.43; H208 10.36 3.82 21.62; H209 11.71 5.42 20.16; H210 10.83 6.74 19.38; H211 10.97 6.71 21.14"}, "notes_on_the_results": {"doubts": ["Another proposed path, which might be lower, came to nothing in DFT. What stays took another site."]}, "run_times": ["search for the step's paths with the learned potential PET-MAD and D3(BJ) (211 atoms): 10,096 s on 16 vCPUs (AMD EPYC).", "first guesses at the step's saddles with the learned potential PET-MAD and D3(BJ) (211 atoms): 702 s on 16 vCPUs (AMD EPYC).", "searches for saddles and their ends with a learned potential, and not DFT, 3 runs (211 atoms): 57 to 273 s each on one shared H100.", "turning groups about their bonds, with no energies: 4 s on 4 vCPUs (Intel Xeon).", "relaxations with a learned potential, and not DFT, 2 runs (201 to 211 atoms): 50 to 67 s each on one shared H100.", "checks of the proposed structures with the learned potential PET-MAD and D3(BJ), 2 runs (211 atoms): 131 to 634 s each on 8 vCPUs (AMD EPYC).", "r²SCAN+rVV10 relaxation in our DFT code, with the learned potential PET-MAD choosing the steps, 10 runs (182 to 211 atoms): 47 to 302 s each on 16 vCPUs (AMD EPYC, Intel Xeon).", "r²SCAN+rVV10 single point in our DFT code, with a search for lower electronic states, 15 runs (182 to 211 atoms): 84 to 276 s each on 16 vCPUs (AMD EPYC, AMD EPYC 9755, Intel Xeon, Intel Xeon 6975P-C).", "r²SCAN+rVV10 relaxation of a molecule in our DFT code, with the learned potential PET-MAD choosing the steps, 3 runs (10 to 29 atoms): 23 to 43 s each on 8 vCPUs (AMD EPYC).", "r²SCAN+rVV10 single point of a molecule in our DFT code, with a search for lower electronic states, 3 runs (10 to 29 atoms): 22 to 45 s each on 8 vCPUs (AMD EPYC).", "r²SCAN+rVV10 search for saddles and their ends in our DFT code, with the learned potential PET-MAD choosing the steps, 2 runs (211 atoms): 1,877 to 3,516 s each on 16 vCPUs (AMD EPYC).", "search for the lowest product with the learned potential PET-MAD and D3(BJ) (211 atoms): 1,033 s on 16 vCPUs (AMD EPYC).", "rev-vdW-DF2 single point in our DFT code, with a search for lower electronic states, 2 runs (182 to 201 atoms): 64 to 95 s each on 16 vCPUs (AMD EPYC, Intel Xeon).", "RPBE single point in our DFT code, with a search for lower electronic states, 2 runs (182 to 201 atoms): 81 to 138 s each on 16 vCPUs (Intel Xeon, Intel Xeon 6975P-C).", "HSE06-D3(BJ) single point in our DFT code, with a search for lower electronic states, 2 runs (182 to 201 atoms): 387 to 498 s each on 16 vCPUs (AMD EPYC, Intel Xeon).", "ωB97M-V single point in our DFT code, with a search for lower electronic states, 2 runs (182 to 201 atoms): 889 to 1,274 s each on 16 vCPUs (AMD EPYC, Intel Xeon).", "rev-vdW-DF2 single point of a molecule in our DFT code, with a search for lower electronic states, 2 runs (10 to 29 atoms): 16 to 37 s each on 8 vCPUs (AMD EPYC).", "RPBE single point of a molecule in our DFT code, with a search for lower electronic states, 2 runs (10 to 29 atoms): 7 to 26 s each on 8 vCPUs (AMD EPYC).", "HSE06-D3(BJ) single point of a molecule in our DFT code, with a search for lower electronic states (29 atoms): 10 s on one H200.", "ωB97M-V single point of a molecule in our DFT code, with a search for lower electronic states (29 atoms): 14 s on one H200.", "HSE06-D3(BJ) single point of a molecule in our DFT code, with a search for lower electronic states (10 atoms): 19 s on 8 vCPUs (AMD EPYC).", "ωB97M-V single point of a molecule in our DFT code, with a search for lower electronic states (10 atoms): 49 s on 8 vCPUs (AMD EPYC).", "rev-vdW-DF2 single points on 5 structures in our DFT code, with a search for lower electronic states (211 atoms): 327 s on 16 vCPUs (AMD EPYC).", "RPBE single points on 5 structures in our DFT code, with a search for lower electronic states (211 atoms): 270 s on 16 vCPUs (AMD EPYC).", "HSE06-D3(BJ) single points on 5 structures in our DFT code, with a search for lower electronic states (211 atoms): 1,837 s on 16 vCPUs (AMD EPYC).", "ωB97M-V single points on 5 structures in our DFT code, with a search for lower electronic states (211 atoms): 4,589 s on 16 vCPUs (AMD EPYC).", "r²SCAN+rVV10 force constants by finite differences in our DFT code, 6 runs (182 to 211 atoms): 155 to 2,203 s each on 16 vCPUs (AMD EPYC, Intel Xeon).", "r²SCAN+rVV10 force constants by finite differences in our DFT code, 2 runs (10 to 29 atoms): 170 to 836 s each on 8 vCPUs (AMD EPYC)."]}